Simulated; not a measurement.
{"formula": "Sc2IrCu", "space_group": "P4/mmm", "property": "electric field gradients and quadrupole couplings", "method": {"name": "r²SCAN", "program": "dft", "known_error": "These runs use's own PAW data, which differ from the ground state's."}, "notes": ["The gradients are for atoms at rest. Vzz is the tensor's principal value of largest size. A coupling is the size of eQVzz/h, for the isotope's tabulated quadrupole moment Q (Stone, IAEA, INDC(NDS)-0833, 2021).", "Spin–orbit coupling is left out, which can move the gradients at and beside Ir. In our tests it moved some heavy elements' by next to nothing, and Bi's in Bi₂Se₃ by over half."], "caution": "Some of these results are doubtful; see the notes after them.", "structure": {"cell": {"a": 4.587, "c": 3.179}, "sites": [["Sc", "2e", 0, 0.5, 0.5], ["Ir", "1a", 0, 0, 0], ["Cu", "1c", 0.5, 0.5, 0]], "relaxed_in": "r²SCAN", "starting_structure": "a calculated one from the Open Quantum Materials Database"}, "values": {"sites": {"Sc": {"Vzz_1e21_V_per_m2": -2.77, "asymmetry": 0.8, "isotope": "45Sc", "quadrupole_coupling_size_MHz": 14.8, "highest_NQR_line_MHz": 2.94}, "Ir": {"Vzz_1e21_V_per_m2": -6.22, "asymmetry": 0.0, "Vzz_axis": "along c", "isotope": "191Ir", "quadrupole_coupling_size_MHz": 123, "highest_NQR_line_MHz": 61.3}, "Cu": {"Vzz_1e21_V_per_m2": -0.15, "asymmetry": 0.0, "isotope": "63Cu", "quadrupole_coupling_size_MHz": 0.811, "highest_NQR_line_MHz": 0.405}}}, "ground_state": {"method": "r²SCAN", "program": "dft", "energy_above_hull_meV_per_atom": 22, "magnetic_order": "none"}, "notes_on_the_results": {"notes": ["By Löwdin's projections in the DFT code, Ir's d orbitals hold 8.16 electrons, and dxy + dx²−y² − (dxz + dyz)/2 − dz² is +0.07, with z along the axis of Vzz. These counts move charge from anions to cations, so they compare only between sites with like neighbours, and to about 0.03 electron. A positive imbalance makes Vzz more positive, but uneven p orbitals, which aren't counted, often outweigh it.", "The gradient at Ir is less sure than the known error says.", "At Sc and Cu, a coarser mesh of k-points may change the gradient by up to a quarter, or by 0.04 × 10²¹ V/m² where it is small.", "Where the asymmetry is near 1, Vzz's sign and axis say little.", "The remaining notes are on the crystal's structure and ground state.", "The crystal lies 22 meV per atom above another structure of this formula, one from the Materials Project in space group Fm-3m."]}, "run_times": {"this_property": ["r²SCAN single point with electric field gradients (4 atoms, 14,450 k-points): 65 s on 4 vCPUs (Intel Xeon).", "r²SCAN single point with electric field gradients on a coarser k-mesh as a check (4 atoms, 5,746 k-points): 23 s on 4 vCPUs (Intel Xeon).", "r²SCAN single point (4 atoms, 3,000 k-points): 18 s on 4 vCPUs (AMD EPYC).", "Together these used 7.1 vCPU-minutes."]}}